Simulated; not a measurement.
{"formula": "La2ZnSe", "space_group": "Cmcm", "property": "Bader charges", "method": {"name": "r²SCAN+rVV10, with Bader's analysis of the density", "program": "our DFT code", "known_error": "In our tests on over 100 crystals, our DFT code's and VASP's mean charges of an element differed by 0.01 e in the median, and by about 0.3 e at most, in perchlorates, where our DFT code's match a calculation with all the electrons."}, "notes": ["Sites are numbered by element in the order of the structure's list, and are given only where an element's atoms differ by 0.05 e or more.", "A Bader charge is not an oxidation state: in a salt it's usually smaller, and in an alloy it also counts how the atoms share the space.", "Our own script averages the atoms' charges, and gives any maximum of the density on a bond between two like atoms of a non-metal or metalloid to those atoms.", "Electrons between the atoms, as in an electride, count as an atom's unless the density has a maximum there.", "The remaining notes are on the crystal's structure and ground state.", "r²SCAN+rVV10 can give a metal moments that are too large, or that the real one lacks, and can choose the wrong order."], "structure": {"cell": {"a": 4.184, "b": 24.428, "c": 4.422}, "sites": [["La", "4c", 0, 0.0682, 0.25], ["La", "4c", 0, 0.3159, 0.25], ["Zn", "4c", 0, 0.4651, 0.25], ["Se", "4c", 0, 0.1923, 0.25]], "relaxed_in": "r²SCAN+rVV10", "starting_structure": "a calculated one from the Alexandria database"}, "values": {"mean_charges_e": {"La": 1.35, "Zn": -1.19, "Se": -1.52}, "charges_of_unlike_sites_e": {"La1": 1.22, "La2": 1.49}, "mean_basin_volumes_Å3": {"La": 25.9, "Zn": 28.5, "Se": 32.6}}, "ground_state": {"method": "r²SCAN+rVV10", "program": "our DFT code", "energy_above_hull_meV_per_atom": 47, "magnetic_order": "antiferromagnetic"}, "run_times": {"this_property": ["Our DFT code, r²SCAN+rVV10 single point with Bader charges (16 atoms, 240 k-points, spin-polarised): 1.8 min on 16 vCPUs (AMD EPYC)."]}}